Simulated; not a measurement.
{"formula": "In2TeSe2", "space_group": "I4_1md", "property": "point defect", "of": {"defect": "F on Te's site"}, "method": {"name": "r²SCAN+rVV10 supercell at one k-point, searched from several starting structures in PBEsol, corrected for its size, and set against HSE06's band edges", "program": "VASP 6.6.1, with our DFT code for the band edges and the permittivity, and pydefect 0.10.1 for the correction", "known_error": "Twenty donors' levels were 0.15 eV from measured ones on average, but the seven deeper than 0.1 eV were 0.4 off and the worst 1.4; formation energies were 0.5 eV off for Schottky and Frenkel pairs, nearly all in halides, and a like calculation of neutral oxygen vacancies was 0.8 eV off."}, "notes": ["Charges from +1 to −3 were calculated, in a supercell of 50 atoms whose images lie 11.4 Å apart. There, at one mean-value k-point, away from Γ, VASP relaxed 18 defect structures with PBEsol, and then, with r²SCAN+rVV10, the best at each charge that the defect held. A relaxation stops, often at its first step in the second functional, once it is predicted to gain under 4 meV more in the first or 8 meV in the second, and that gain is counted. One that runs out of steps may have up to 50 meV left. The size correction (after Kumagai and Oba) uses a static permittivity of 7.5 to 9.4 by axis.", "F₂ is taken as no richer than at 1000 K and 1 bar, and all else is at 0 K.", "The remaining notes are on the crystal's structure and ground state.", "The gap in r²SCAN+rVV10 is typically 20 to 30% too narrow, by our tests.", "With spin–orbit coupling a gap in r²SCAN+rVV10 is usually too narrow, so it needn't be nearer the real one than the gap without."], "caution": "Some of these results are doubtful; see the notes after them.", "values": {"host_band_gap_eV": 2.2, "stable_charges": [1, -1], "transition_levels": [{"charges": "+1/-1", "above_valence_band_eV": 1.12, "below_conduction_band_eV": 1.08}], "formation_energy_with_fermi_level_at_valence_band_top_eV": {"+1": 0.43, "0": 1.77, "-1": 2.67, "-2": 5.05, "-3": 7.48}, "formation_energy_with_fermi_level_in_mid_gap_eV": 1.53, "growth_for_these_energies": {"favours_the_defect": "most", "chemical_potentials_from_elements_at_0_K_eV": {"F": -3.56, "Te": -0.28}, "in_equilibrium_with": ["the phases into which the crystal would decompose, in its place", "solid In₂Te₃ from our own calculations", "solid InF₃ from the Materials Project", "solid In₇Te₁₀ from the Materials Project"]}, "capture_of_a_carrier": {"charge_before": 0, "captures": "electron", "zero_phonon_line_eV": 1.3, "relaxation_energy_eV": 1.32, "mean_phonon_energy_meV": null, "huang_rhys_factor": null, "classical_barrier_to_nonradiative_capture_eV": null, "emission_peak_if_radiative_eV": null, "emission_width_at_300_K_eV": null}}, "structure": {"cell": {"a": 7.698, "c": 11.441}, "sites": [["In", "8b", 0, 0.2301, 0], ["Te", "4a", 0, 0, 0.5944], ["Se", "8b", 0, 0.2458, 0.2265]], "relaxed_in": "r²SCAN+rVV10", "starting_structure": "a calculated one, made by putting other elements into a structure from the Materials Project or the Crystallography Open Database and relaxing it with the learned potential PET-OMat"}, "ground_state": {"method": "r²SCAN+rVV10", "program": "our DFT code", "energy_above_hull_meV_per_atom": 9, "magnetic_order": "none"}, "notes_on_the_results": {"notes": ["Aligned by the mean electrostatic potential, HSE06's valence-band top lies 0.25 eV below r²SCAN+rVV10's, and its conduction-band bottom 0.20 eV above r²SCAN+rVV10's, whose gap is 1.76 eV with the supercell's settings. These values leave out spin–orbit coupling, which narrows the ground state's gap by 0.16 eV. Unless it is said below, a deep level stays put while those edges move, so its depth changes by that edge's shift.", "The level (+1/−1) takes more than one electron at once (negative U), and there the charge 0 lies 0.22 eV higher.", "At a charge of +1, it has 2 In at 2.19 Å, where Te had 2 In at 2.74 Å, and lies 1.4 Å off the site. At a charge of −1, it has 2 In at 2.16 to 2.26 Å, where Te had 2 In at 2.74 Å (of which 1 In is now 3.93 Å away), and lies 1.9 Å off the site.", "At a charge of −3 it or the atoms near it can rearrange, but the best such structure that was found misses being stable by 0.41 eV where it comes nearest: it has 3 In at 2.34 to 2.40 Å, where Te had 2 In at 2.74 Å (of which 1 In is now 4.26 Å away), and lies 2.4 Å off the site, and one In atom has moved 0.9 Å towards the defect's site.", "These energies put the crystal 9 meV per atom above its competing phases of other formulas, which is within the functional's error, so it is taken as level with them, which narrows the chemical potentials' range or fixes them.", "At a charge of 0 the defect can capture an electron from the conduction-band bottom, which frees 1.30 eV. The atoms then rearrange, by 20.1 amu^½ Å in mass-weighted distance, and give 1.32 eV to phonons, which is more than that, so it gives off no light. Of that relaxation, 0.11 eV is the correction for the cell's size, mostly for the ions' polarisation beyond it. The motion and its forces are only those within the cell. An atom moves by 1.5 Å or more, so that distance is too long if a like site lies nearer. By the forces that set off that motion, the phonons' mean energy is 14 meV, and so the Huang–Rhys factor is 96. The two states' parabolas cross 0.00 eV up, which is the classical barrier to capture without light. Any error in HSE06's gap passes into these energies. This capture is at the level (0/−1), 0.90 eV above the valence-band top and 1.30 eV below the conduction-band bottom. That isn't among the levels above, since the state at a charge of 0 misses being stable by 0.22 eV where it comes nearest. In that state, with one unpaired electron and 45% of the atoms' spin on one In, it has 2 In at 2.09 to 2.32 Å, where Te had 2 In at 2.74 Å, and lies 1.3 Å off the site. One pair of parabolas doesn't describe so long a move, so the phonons' energy, the Huang–Rhys factor and the barrier can't be trusted. In our tests in GaN, this method's emission peaks were 0.15 to 0.9 eV too low.", "At a charge of 0 at least one starting structure didn't settle, or rearranged the whole cell, and is left out.", "The size correction reaches 1.9 eV, so the energy at a charge of −3 is less sure. Only the nearest neighbours are listed, so longer bonds may be left out."]}, "run_times": {"this_property": ["Our DFT code, r²SCAN single point, 2 runs (10 atoms): 5 s (3×3×3 k-mesh) and 22 s (5×5×5 k-mesh) on 4 vCPUs.", "Our DFT code, r²SCAN single point with band energies (10 atoms, 3×3×3 k-mesh, bands at 42 k-points): 10 s on 16 vCPUs (Intel Xeon).", "Our DFT code, r²SCAN single point with band energies, 2 runs (10 atoms): 6 s (3×3×3 k-mesh, bands at 3 k-points) and 13 s (75 k-points, bands at 4 k-points) on 4 vCPUs.", "Our DFT code, HSE06 single point with band energies (10 atoms, 3×3×3 k-mesh, bands at 1 k-point): 40 s on 16 vCPUs (Intel Xeon).", "Our DFT code, r²SCAN DFPT Γ-point phonons, permittivity and Born charges with their ground state (10 atoms, 75 k-points, further k-points of its own for the field's response): 46 s on 16 vCPUs (AMD EPYC).", "pydefect, finite-size charge corrections, 21 runs: 2 to 4 s each on 4 vCPUs, summing to 51 s.", "Its runs, timed or not, include those on the perfect crystal, and any on an element, but not those behind its hull of competing phases."]}}